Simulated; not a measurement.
{"formula": "C5H12GaN", "space_group": "P2_1/c", "property": "electric field gradients and quadrupole couplings", "method": {"name": "r²SCAN+rVV10", "program": "dft", "known_error": "In our tests on 74 crystals, 83 quadrupole couplings of various elements lay typically 10% from the measured ones, and within 25% four times in five, though small ones can be far off."}, "notes": ["The gradients are for atoms at rest. Vzz is the tensor's principal value of largest size. A coupling is the size of eQVzz/h, for the isotope's tabulated quadrupole moment Q (Stone, IAEA, INDC(NDS)-0833, 2021). A site's number counts its element's sites in the structure's order.", "Our tests had no ²H, and no ¹⁴N in a molecule. Where water or a CH₃, NH₃ or NH₄ group turns, a measured coupling is an average, and can be far smaller.", "The remaining notes are on the crystal's structure and ground state.", "In a crystal of molecules, the gap in r²SCAN+rVV10 was typically 35 to 45% narrower than by G₀W₀ in our tests."], "caution": "Some of these results are doubtful; see the notes after them.", "values": {"sites": {"N": {"Vzz_1e21_V_per_m2": -5.81, "asymmetry": 0.81, "isotope": "14N", "quadrupole_coupling_size_MHz": 2.87, "highest_NQR_line_MHz": 2.73}, "H1": {"Vzz_1e21_V_per_m2": 2.68, "asymmetry": 0.06, "isotope": "2H", "quadrupole_coupling_size_MHz": 0.185, "highest_NQR_line_MHz": 0.142}, "H2": {"Vzz_1e21_V_per_m2": 2.6, "asymmetry": 0.05, "isotope": "2H", "quadrupole_coupling_size_MHz": 0.18, "highest_NQR_line_MHz": 0.137}, "H3": {"Vzz_1e21_V_per_m2": 2.6, "asymmetry": 0.05, "isotope": "2H", "quadrupole_coupling_size_MHz": 0.18, "highest_NQR_line_MHz": 0.137}, "H4": {"Vzz_1e21_V_per_m2": 1.08, "asymmetry": 0.03, "isotope": "2H", "quadrupole_coupling_size_MHz": 0.075, "highest_NQR_line_MHz": 0.057}, "H5": {"Vzz_1e21_V_per_m2": 2.67, "asymmetry": 0.06, "isotope": "2H", "quadrupole_coupling_size_MHz": 0.185, "highest_NQR_line_MHz": 0.141}, "H6": {"Vzz_1e21_V_per_m2": 1.09, "asymmetry": 0.02, "isotope": "2H", "quadrupole_coupling_size_MHz": 0.075, "highest_NQR_line_MHz": 0.057}, "H7": {"Vzz_1e21_V_per_m2": 2.75, "asymmetry": 0.01, "isotope": "2H", "quadrupole_coupling_size_MHz": 0.19, "highest_NQR_line_MHz": 0.143}, "H8": {"Vzz_1e21_V_per_m2": 2.69, "asymmetry": 0.01, "isotope": "2H", "quadrupole_coupling_size_MHz": 0.186, "highest_NQR_line_MHz": 0.14}, "H9": {"Vzz_1e21_V_per_m2": 2.68, "asymmetry": 0.01, "isotope": "2H", "quadrupole_coupling_size_MHz": 0.185, "highest_NQR_line_MHz": 0.14}, "H10": {"Vzz_1e21_V_per_m2": 2.7, "asymmetry": 0.01, "isotope": "2H", "quadrupole_coupling_size_MHz": 0.187, "highest_NQR_line_MHz": 0.141}, "H11": {"Vzz_1e21_V_per_m2": 2.76, "asymmetry": 0.02, "isotope": "2H", "quadrupole_coupling_size_MHz": 0.191, "highest_NQR_line_MHz": 0.144}, "H12": {"Vzz_1e21_V_per_m2": 2.73, "asymmetry": 0.01, "isotope": "2H", "quadrupole_coupling_size_MHz": 0.189, "highest_NQR_line_MHz": 0.142}, "Ga": {"Vzz_1e21_V_per_m2": -14.1, "asymmetry": 0.69, "Vzz_axis": "at 27° to the line to its nearest atom, an H", "isotope": "69Ga", "quadrupole_coupling_size_MHz": 58.4, "highest_NQR_line_MHz": 31.4}, "C1": {"Vzz_1e21_V_per_m2": 2.46, "asymmetry": 0.14}, "C2": {"Vzz_1e21_V_per_m2": 2.55, "asymmetry": 0.21}, "C3": {"Vzz_1e21_V_per_m2": -0.38, "asymmetry": 0.59}, "C4": {"Vzz_1e21_V_per_m2": -0.37, "asymmetry": 0.53}, "C5": {"Vzz_1e21_V_per_m2": -0.5, "asymmetry": 0.33}}}, "structure": {"cell": {"a": 8.64, "b": 5.932, "c": 12.717, "beta": 93.25}, "sites": [["N", "4e", 0.1028, 0.0243, 0.4192], ["H", "4e", 0.061, 0.6997, 0.3581], ["H", "4e", 0.0927, 0.5919, 0.7622], ["H", "4e", 0.1561, 0.2053, 0.8196], ["H", "4e", 0.1574, 0.6606, 0.5746], ["H", "4e", 0.1701, 0.1434, 0.9559], ["H", "4e", 0.2144, 0.0985, 0.6372], ["H", "4e", 0.3183, 0.6551, 0.2813], ["H", "4e", 0.339, 0.7114, 0.4175], ["H", "4e", 0.3714, 0.0538, 0.2401], ["H", "4e", 0.407, 0.1257, 0.4787], ["H", "4e", 0.431, 0.1682, 0.8814], ["H", "4e", 0.4765, 0.0513, 0.6754], ["Ga", "4e", 0.1246, 0.5817, 0.0691], ["C", "4e", 0.1318, 0.6532, 0.8409], ["C", "4e", 0.1946, 0.2283, 0.3975], ["C", "4e", 0.3024, 0.7152, 0.8408], ["C", "4e", 0.3675, 0.178, 0.3989], ["C", "4e", 0.4004, -0.0078, 0.3203]], "relaxed_in": "r²SCAN+rVV10", "starting_structure": "a measured one from the Crystallography Open Database"}, "ground_state": {"method": "r²SCAN+rVV10", "program": "dft", "energy_above_hull_meV_per_atom": 144, "magnetic_order": "none"}, "notes_on_the_results": {"notes": ["By Löwdin's projections, Ga's p orbital along the axis of Vzz holds 0.77 electrons, and the two across it 0.43 each on average. These counts move charge from anions to cations, so they compare only between sites with like neighbours, and to about 0.03 electron. In our tests such counts followed large changes of a gradient, but not always those of about 10%.", "Where the asymmetry is near 1, Vzz's sign and axis say little.", "The remaining notes are on the crystal's structure and ground state.", "Its volume ends 6% smaller than in the measured structure from which it began. The calculation leaves out thermal and zero-point expansion."]}, "run_times": {"this_property": ["r²SCAN+rVV10 single point with electric field gradients (76 atoms, 60 k-points): 26 s on 16 vCPUs (AMD EPYC).", "r²SCAN+rVV10 single point (76 atoms, 60 k-points): 23 s on 16 vCPUs (AMD EPYC).", "Together these used 13 vCPU-minutes."]}}